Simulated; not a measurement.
{"formula": "MgMnCr4Se8", "space_group": "F-43m", "property": "refractive index and optical absorption", "method": {"name": "r²SCAN by independent particles, moved to HSE06's gap, without excitons, local fields, phonons or spin–orbit coupling", "program": "dft", "known_error": "We have no test on magnets, and in our tests on 54 other crystals with direct gaps over 1.2 eV, it missed the refractive index measured below the gap by 3% on average."}, "notes": ["In a magnet one shift for all transitions is crude, and those within an ion's own shell, which colour many such crystals, are missing.", "HSE06 can open a false gap in a magnetic chalcogenide, pnictide or intermetallic compound of V, Cr, Fe, Co or Ni that is really a metal, or make a real gap far too wide: in one of our tests three times the measured one.", "The onsets share the error of HSE06's gap. In our tests on 44 magnetic insulators of 3d metals, HSE06 missed the measured gap, mostly an edge of absorption, by 0.7 eV on average, and was usually too wide.", "Coordinates of k are in the reciprocal axes of the conventional cell.", "The remaining notes are on the crystal's structure and ground state.", "r²SCAN can choose the wrong magnetic order, or give one to a crystal that really has none."], "caution": "Some of these results are doubtful; see the notes after them.", "structure": {"cell": {"a": 10.688}, "sites": [["Mg", "4a", 0, 0, 0], ["Mn", "4c", 0.25, 0.25, 0.25], ["Cr", "16e", 0.6253, 0.6253, 0.6253], ["Se", "16e", 0.3859, 0.3859, 0.3859], ["Se", "16e", 0.8628, 0.8628, 0.8628]], "relaxed_in": "r²SCAN", "starting_structure": "a guess, made by putting other elements into another crystal's structure, and relaxing or resizing it with learned potentials"}, "values": {"refractive_index_at_long_wavelengths": 2.89, "electronic_permittivity": 8.37, "refractive_index_at_589_nm": 3.62, "abbe_number": null, "onset_of_direct_absorption_at_1_per_μm_eV": 1.93, "onset_above_band_gap_eV": 0.66, "onset_of_direct_absorption_at_10_per_μm_eV": 2.29, "direct_absorption_at_589_nm_per_μm": 4.8, "efficiency_of_an_ideal_solar_cell_0.5_μm_thick_by_direct_absorption_percent": 14.2}, "ground_state": {"method": "r²SCAN", "program": "dft", "energy_above_hull_meV_per_atom": 0, "magnetic_order": "ferromagnetic"}, "notes_on_the_results": {"notes": ["Every transition is moved up by 0.68 eV, which makes the least direct gap 1.91 eV, as in HSE06. The band gap in HSE06 is 1.28 eV, and without phonons nothing is absorbed between the two.", "The transition across r²SCAN's least direct gap, at a point near k = (0.76, 0, 0), is weak: its Kane energy 2|p|²/m is 0.24 eV, as a mean over polarisations. That is summed over the 2 transitions within about 0.03 eV of the lowest. The first transition at that point whose mean Kane energy is 1 eV or more lies 0.23 eV higher.", "Up to 9 eV, the mean ε₂, smoothed, has peaks of 8.6 at 3.1 eV, 8.8 at 4.0 eV and 9.3 at 5.1 eV.", "Light of 589 nm lies above the direct gap, so the index there is the real part of a complex one, which we haven't tested and which can change fast with the wavelength. The index rises by 0.3274 from 656 to 486 nm, for an Abbe number of 8.0, which doesn't count, since the crystal absorbs at or near those wavelengths.", "Sunlight (AM1.5G) offers 36.5 mA/cm² above the band gap of 1.28 eV, of which a film 500 nm thick on a mirror, with no reflection at its front, absorbs 16.1 by direct transitions. With only the radiative loss of a perfect absorber with that gap, a film's efficiency would be 14.2%. With so indirect a gap a real film also absorbs with a phonon's help, as silicon does, and could be far more efficient.", "The remaining notes are on the crystal's structure and ground state.", "The gap depends on the magnetic order: on the k-points of the final runs in r²SCAN, an order with opposed spins at +14.4 meV per Mn or Cr atom has a gap about 0.4 eV wider than the given order's.", "Without a U, the gap in r²SCAN of a compound with moments on an open d shell can be several times too narrow."]}, "run_times": {"this_property": ["HSE06 single point with band energies (14 atoms, 3×3×3 k-mesh, bands at 4 k-points, spin-polarised): 92 s on 16 vCPUs (AMD EPYC).", "PBEsol+U single point, 6 runs (14 atoms, 2×2×2 k-mesh, spin-polarised): 8 to 16 s each on 4 vCPUs (AMD EPYC), summing to 74 s.", "PBEsol+U search for the lowest filling of the orbitals (14 atoms, 2×2×2 k-mesh, spin-polarised, light settings): 10 s on 4 vCPUs (AMD EPYC).", "HSE06 single point with band energies (14 atoms, 3×3×3 k-mesh, bands at 4 k-points, spin-polarised): 2.3 min on 16 vCPUs (AMD EPYC).", "r²SCAN single point with independent-particle optics, 2 runs (14 atoms, 128 k-points, spin-polarised): 85 s (1 k-point for the optics, 46 empty bands) and 15 min (83 empty bands) on 4 vCPUs (AMD EPYC).", "Together these used 2.2 vCPU-hours."]}}